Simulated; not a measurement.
{"material": "amorphous Zr₀.₈Mg₀.₂O₁.₅₄N₀.₁₇ on GaN", "family": "amorphous insulators on GaN and silicon carbide", "design": {"channel": "GaN", "host": "Zr", "guest": "Mg", "share": 0.2, "nitrogen": 0.1}, "what": "one cell of amorphous Zr₀.₈Mg₀.₂O₁.₅₄N₀.₁₇", "formula": "Mg8Zr31N6O61", "method": "Quenched from the melt with the learned potential PET-MAD, which also gave the vibrations, and relaxed with its cell in r²SCAN (our DFT code). The gap with vibrations is from one snapshot, so its difference from the gap at rest is noisy. A gap is at Γ. It passes over one filled level for every 20 anions, and up to as many empty ones that are spread over fewer than ten atoms. The optical permittivity is from r²SCAN in VASP.", "check_against_measurements": {"summary": "Barriers for holes were compared with 18 photoemission values from three groups, mostly of simple oxides on GaN. A change of insulator within one group's values was 0.63 eV off, against 1.03 eV for predicting no change, but among the metal oxides alone it was hardly better than predicting no change. Barriers for electrons failed the same check (1.6 eV off, no better than no change), and oxynitrides, the interface's own dipole and the other properties are unchecked.", "properties": {"barrier for holes": {"bar": "missed, with an error in a change of 0.63 eV, where 0.5 was allowed and predicting no change gives 1.03", "least_change_taken_as_resolved": "0.65 eV"}}, "failed": {"barrier for electrons": "an error in a change of 1.63 eV, against a bar of 0.50 and 1.60 for predicting no change"}}, "known_limit": "Against 12 measured cases on GaN and SiC, ten of this method's conduction edges were within about 0.8 eV, as often high as low. MgO's was about 3 eV too low, and that of an oxide of Al and Ti 1.5 eV too high. So a change in the barrier for electrons between insulators was no better than predicting none.", "caveats": ["By our own rule, a cell is partly crystallised if its cations' strongest Bragg peak is over half a perfect crystal's. Glassy ones have 0.15 to 0.4 of it, and some lie between.", "The hybrid's gaps of these glasses can miss those of real films by about 2 eV either way. Silica's is 9.9 eV against a measured 8.9 (Afanas'ev and Stesmans, 2000), and MgO's barriers on GaN are 2.3 eV for holes and 0.1 for electrons, against a measured 1.2 and 2.8 (Supardan and colleagues, 2019)."], "quench_ps": 13.8, "partly_crystallised": false, "density_g_cm3": 4.9, "optical_permittivity_zz": 4.397, "gap_ev": {"r2scan": 3.793, "hse06": 4.726, "dielectric_dependent_pbe0": 5.29, "dielectric_dependent_pbe0_with_vibrations": 5.242}, "cations": {"Mg": {"anions_around": 5.5, "median_bond_angstrom": 2.084}, "Zr": {"anions_around": 6.129, "median_bond_angstrom": 2.126}}, "largest_force_left_ev_angstrom": 0.047, "structure_from_learned_potential": {"lattice_angstrom": [[11.147, 0.0, 0.0], [0.0, 11.147, 0.0], [0.0, 0.0, 11.147]], "sites_fractional": [["O", 0.6401, 0.7304, 0.2296], ["O", 0.5896, 0.3129, 0.5886], ["O", 0.8007, 0.8949, 0.9005], ["O", 0.1831, 0.2018, 0.4478], ["O", 0.3507, 0.1411, 0.98], ["O", 0.2094, 0.6258, 0.5407], ["Zr", 0.0074, 0.3285, 0.1202], ["Zr", 0.1822, 0.4593, 0.9351], ["Zr", 0.6906, 0.924, 0.5677], ["O", 0.6508, 0.2835, 0.3216], ["Zr", 0.6858, 0.5868, 0.099], ["O", 0.7794, 0.6249, 0.9343], ["N", 0.1057, 0.4766, 0.1129], ["Zr", 0.2801, 0.5827, 0.1933], ["Zr", 0.8747, 0.0234, 0.7713], ["O", 0.5048, 0.9482, 0.0141], ["Zr", 0.8819, 0.4952, 0.8555], ["O", 0.1449, 0.009, 0.6221], ["O", 0.0383, 0.6085, 0.922], ["O", 0.5559, 0.6144, 0.783], ["Mg", 0.6141, 0.4956, 0.6597], ["Zr", 0.1516, 0.8371, 0.5672], ["Zr", 0.5051, 0.8132, 0.1386], ["O", 0.3428, 0.7628, 0.1753], ["N", 0.9417, 0.1856, 0.6842], ["O", 0.1218, 0.6825, 0.2454], ["Zr", 0.6699, 0.752, 0.838], ["O", 0.6717, 0.0693, 0.4378], ["O", 0.1047, 0.7608, 0.7255], ["N", 0.9548, 0.108, 0.3998], ["Mg", 0.1855, 0.8514, 0.1934], ["O", 0.6221, 0.4329, 0.0493], ["O", 0.5643, 0.2677, 0.8288], ["O", 0.8708, 0.364, 0.9873], ["Zr", 0.1665, 0.0802, 0.0262], ["O", 0.8964, 0.5809, 0.3913], ["Mg", 0.4602, 0.7431, 0.665], ["N", 0.8208, 0.3047, 0.5001], ["O", 0.89, 0.8001, 0.147], ["Mg", 0.5418, 0.3548, 0.1917], ["O", 0.2763, 0.6131, 0.0085], ["O", 0.33, 0.8353, 0.5752], ["O", 0.2379, 0.2583, 0.7272], ["Zr", 0.5926, 0.6576, 0.4115], ["Zr", 0.3429, 0.5244, 0.4784], ["Zr", 0.785, 0.4343, 0.3703], ["Mg", 0.0658, 0.2422, 0.8022], ["O", 0.8648, 0.9047, 0.6252], ["O", 0.0496, 0.4186, 0.8013], ["O", 0.6379, 0.5141, 0.2848], ["Zr", 0.0961, 0.5566, 0.6738], ["O", 0.3938, 0.0856, 0.7425], ["Zr", 0.3897, 0.2513, 0.8425], ["Zr", 0.4485, 0.0892, 0.1365], ["O", 0.2057, 0.917, 0.3801], ["O", 0.2365, 0.5708, 0.789], ["O", 0.7085, 0.554, 0.5128], ["O", 0.7163, 0.7437, 0.6664], ["N", 0.4146, 0.0775, 0.4936], ["O", 0.0178, 0.7384, 0.4935], ["O", 0.7531, 0.7844, 0.4307], ["O", 0.8817, 0.3208, 0.2553], ["Zr", 0.7477, 0.2485, 0.6699], ["Mg", 0.8255, 0.7219, 0.2844], ["O", 0.5558, 0.8781, 0.7526], ["O", 0.4861, 0.5912, 0.5621], ["O", 0.054, 0.993, 0.158], ["O", 0.0652, 0.4316, 0.5439], ["Zr", 0.2716, 0.3115, 0.2985], ["O", 0.1241, 0.2628, 0.9671], ["Mg", 0.4175, 0.5923, 0.89], ["Zr", 0.5316, 0.2175, 0.4478], ["O", 0.4268, 0.2101, 0.2729], ["Zr", 0.6897, 0.2779, 0.9572], ["O", 0.3592, 0.4128, 0.9104], ["O", 0.9155, 0.589, 0.6959], ["O", 0.3842, 0.3481, 0.4592], ["O", 0.5824, 0.2022, 0.0818], ["Zr", 0.9944, 0.2548, 0.5245], ["O", 0.0024, 0.0439, 0.9246], ["O", 0.3713, 0.423, 0.1839], ["Zr", 0.3956, 0.9203, 0.4207], ["O", 0.7472, 0.4072, 0.77], ["Zr", 0.7961, 0.1517, 0.3239], ["O", 0.7105, 0.0671, 0.6761], ["O", 0.8514, 0.5736, 0.1655], ["O", 0.5401, 0.8237, 0.4895], ["O", 0.1014, 0.8009, 0.0368], ["O", 0.2794, 0.0115, 0.1573], ["Zr", 0.8961, 0.9543, 0.0583], ["Zr", 0.008, 0.6527, 0.0985], ["Zr", 0.4119, 0.9474, 0.8547], ["Zr", 0.1889, 0.7526, 0.8859], ["O", 0.8072, 0.0683, 0.1606], ["Mg", 0.075, 0.5874, 0.4008], ["O", 0.5633, 0.7002, 0.0041], ["O", 0.7833, 0.1594, 0.8663], ["O", 0.4962, 0.9543, 0.2583], ["O", 0.234, 0.9433, 0.9054], ["O", 0.3663, 0.7687, 0.8319], ["Zr", 0.854, 0.6895, 0.5533], ["Zr", 0.2714, 0.1275, 0.6029], ["O", 0.4136, 0.6201, 0.3431], ["Zr", 0.1087, 0.0754, 0.3205], ["N", 0.1407, 0.2194, 0.2028], ["O", 0.2113, 0.4812, 0.3442]]}, "structure_after_r2scan": {"lattice_angstrom": [[11.242, -0.118, -0.006], [-0.118, 11.055, 0.037], [-0.006, 0.037, 11.133]], "sites_fractional": [["O", 0.6403, 0.7329, 0.2282], ["O", 0.5917, 0.31, 0.5873], ["O", 0.7958, 0.8948, 0.9001], ["O", 0.1786, 0.2032, 0.4439], ["O", 0.3471, 0.1485, 0.9813], ["O", 0.2187, 0.6261, 0.545], ["Zr", 0.0083, 0.3242, 0.1209], ["Zr", 0.181, 0.4599, 0.9349], ["Zr", 0.6877, 0.9201, 0.5683], ["O", 0.6528, 0.2837, 0.3191], ["Zr", 0.6865, 0.5891, 0.098], ["O", 0.7772, 0.6264, 0.9314], ["N", 0.1052, 0.4756, 0.1138], ["Zr", 0.281, 0.582, 0.1965], ["Zr", 0.8736, 0.0222, 0.7695], ["O", 0.4991, 0.9505, 0.0109], ["Zr", 0.8835, 0.4973, 0.858], ["O", 0.1463, 0.0137, 0.6175], ["O", 0.0371, 0.6103, 0.9266], ["O", 0.5525, 0.6108, 0.7843], ["Mg", 0.6141, 0.493, 0.6622], ["Zr", 0.1559, 0.8394, 0.569], ["Zr", 0.5071, 0.8156, 0.1385], ["O", 0.3474, 0.7628, 0.184], ["N", 0.9411, 0.1863, 0.6825], ["O", 0.1233, 0.6797, 0.2508], ["Zr", 0.6683, 0.7502, 0.8373], ["O", 0.6705, 0.0684, 0.438], ["O", 0.1092, 0.7666, 0.7299], ["N", 0.952, 0.1058, 0.3987], ["Mg", 0.1905, 0.8495, 0.1974], ["O", 0.6235, 0.4338, 0.048], ["O", 0.5629, 0.2717, 0.8297], ["O", 0.8706, 0.3642, 0.9897], ["Zr", 0.166, 0.0779, 0.0238], ["O", 0.895, 0.5868, 0.3897], ["Mg", 0.4567, 0.7384, 0.6648], ["N", 0.8215, 0.3039, 0.4978], ["O", 0.8919, 0.8015, 0.1445], ["Mg", 0.5415, 0.3546, 0.189], ["O", 0.2781, 0.6144, 0.0115], ["O", 0.3323, 0.839, 0.5787], ["O", 0.2382, 0.2626, 0.7246], ["Zr", 0.5914, 0.6538, 0.4122], ["Zr", 0.3424, 0.5186, 0.4824], ["Zr", 0.7851, 0.436, 0.3678], ["Mg", 0.0674, 0.2458, 0.7979], ["O", 0.8629, 0.9018, 0.6255], ["O", 0.0477, 0.422, 0.8009], ["O", 0.6384, 0.515, 0.284], ["Zr", 0.0942, 0.5647, 0.672], ["O", 0.3928, 0.0905, 0.7394], ["Zr", 0.3895, 0.2549, 0.8412], ["Zr", 0.4456, 0.0911, 0.1331], ["O", 0.2042, 0.9133, 0.3804], ["O", 0.2314, 0.5744, 0.7911], ["O", 0.7085, 0.5506, 0.5125], ["O", 0.7127, 0.739, 0.6654], ["N", 0.412, 0.077, 0.4887], ["O", 0.0246, 0.7232, 0.5119], ["O", 0.7528, 0.7853, 0.4315], ["O", 0.8857, 0.323, 0.258], ["Zr", 0.7486, 0.2479, 0.6691], ["Mg", 0.8232, 0.7266, 0.2836], ["O", 0.5563, 0.8777, 0.7468], ["O", 0.4874, 0.5861, 0.5634], ["O", 0.0512, 0.9945, 0.1557], ["O", 0.063, 0.4366, 0.5422], ["Zr", 0.2735, 0.3087, 0.2975], ["O", 0.1209, 0.2621, 0.9655], ["Mg", 0.419, 0.5934, 0.896], ["Zr", 0.5333, 0.2158, 0.4454], ["O", 0.4288, 0.2129, 0.27], ["Zr", 0.6911, 0.2783, 0.9552], ["O", 0.3557, 0.4156, 0.9092], ["O", 0.9137, 0.5903, 0.6981], ["O", 0.382, 0.3397, 0.4643], ["O", 0.5829, 0.2016, 0.0802], ["Zr", 0.9925, 0.2555, 0.5221], ["O", 0.0021, 0.0394, 0.9216], ["O", 0.3717, 0.4253, 0.1828], ["Zr", 0.3955, 0.9179, 0.4181], ["O", 0.7493, 0.4049, 0.7724], ["Zr", 0.7945, 0.1513, 0.3241], ["O", 0.7127, 0.0652, 0.6752], ["O", 0.85, 0.5752, 0.1655], ["O", 0.5386, 0.8213, 0.4859], ["O", 0.1094, 0.7996, 0.0432], ["O", 0.2773, 0.0097, 0.1562], ["Zr", 0.8926, 0.9569, 0.0565], ["Zr", 0.0106, 0.652, 0.1038], ["Zr", 0.4145, 0.9476, 0.8476], ["Zr", 0.1914, 0.7533, 0.8897], ["O", 0.8072, 0.0721, 0.159], ["Mg", 0.0747, 0.5811, 0.404], ["O", 0.563, 0.7015, 0.0036], ["O", 0.7823, 0.1586, 0.8649], ["O", 0.4967, 0.9579, 0.2555], ["O", 0.2383, 0.9446, 0.9032], ["O", 0.368, 0.768, 0.8327], ["Zr", 0.8518, 0.6888, 0.5547], ["Zr", 0.2732, 0.1349, 0.5974], ["O", 0.4153, 0.6144, 0.346], ["Zr", 0.1041, 0.0722, 0.3199], ["N", 0.1428, 0.2174, 0.2017], ["O", 0.2129, 0.4765, 0.3466]]}, "run_times": ["r²SCAN and HSE06 on the channel's crystal in our DFT code (4 atoms): 11 s on 16 vCPUs (Intel Xeon).", "melt, quench and vibrations of the glass with PET-MAD, 6 runs (106 atoms): 839 to 1,718 s each on 4 vCPUs (AMD EPYC, Intel Xeon).", "r²SCAN relaxation of the glass in our DFT code, 6 runs (106 atoms): 170 to 974 s each on 16 vCPUs (AMD EPYC, Intel Xeon).", "levels of the glass in our DFT code, once with HSE06 and twice with dielectric-dependent PBE0, 6 runs (106 atoms): 231 to 317 s each on 16 vCPUs (AMD EPYC).", "melt and quench of the insulator on the channel with PET-MAD, 10 runs (285 atoms): 745 to 1,762 s each on 16 vCPUs (AMD EPYC, Intel Xeon).", "r²SCAN relaxation of the stack in our DFT code, 10 runs (375 atoms): 302 to 993 s each on 16 vCPUs (AMD EPYC, Intel Xeon)."]}